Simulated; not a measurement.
{"formula": "Mo5Al22", "space_group": "Fdd2", "property": "surface energy and work function", "of": {"face": "(0 1 0)", "terminations": ["Al, with Al at 0.66 Å, Al at 1.39 Å and Mo at 2.04 Å beneath it as cut", "Al, with Al at 0.75 Å and Mo at 1.33 Å beneath it as cut"]}, "method": {"name": "r²SCAN on a slab", "program": "dft", "known_error": "In our r²SCAN tests, work functions were 0.2 eV too low on average and up to 0.7 (37 faces of 16 crystals), and five elements' mean surface energies within 21% of measurement; compounds' are untested."}, "notes": ["The surface stress is rough: in our test on one face of a metal, it went from 0.8 to 1.9 N/m with the mesh and the thickness.", "The cut breaks 44.6 Al–Al (2.70 to 2.93 Å) and 13.4 Mo–Al (2.69 to 2.84 Å) bonds per nm², for the two new faces together.", "The slab's two sides differ, so its energy and stress are their means, and any pair of numbers is in the order of the terminations.", "The slab is bare and stoichiometric. A learned potential (PET-OMat) chose its cut and starting positions, from which r²SCAN relaxed it, with its middle held. A reconstruction may have been missed, and no other thickness was tried."], "structure": {"cell": {"a": 9.146, "b": 73.176, "c": 4.901}, "sites": [["Mo", "8a", 0, 0, 0], ["Mo", "16b", 0.0327, 0.141, 0.7692], ["Mo", "16b", 0.1082, 0.3048, 0.7514], ["Al", "16b", 0.0032, 0.3415, 0.7565], ["Al", "16b", 0.0157, 0.1041, 0.8211], ["Al", "16b", 0.0221, 0.2411, 0.5784], ["Al", "16b", 0.0292, 0.4162, 0.8404], ["Al", "16b", 0.04, 0.0188, 0.4983], ["Al", "16b", 0.0409, 0.1221, 0.2988], ["Al", "16b", 0.0688, 0.3242, 0.2455], ["Al", "16b", 0.0727, 0.2222, 0.0924], ["Al", "16b", 0.0849, 0.4354, 0.328], ["Al", "16b", 0.1022, 0.0367, 0.0005], ["Al", "16b", 0.1203, 0.203, 0.5793]], "relaxed_in": "r²SCAN", "starting_structure": "a calculated one from the Materials Project", "slab": {"atoms": 54, "thickness_A": 36.6, "surface_cell": {"a": 4.9, "b": 5.19, "gamma": 118.2}}}, "values": {"mean_surface_energy_J_per_m2": 1.51, "work_function_eV": [4.23, 4.23], "mean_tensile_surface_stress_averaged_over_directions_N_per_m": 0.7, "outer_atoms_move_out_from_slab_middle_A": [{"Al": -0.18}, {"Al": -0.24}]}, "ground_state": {"method": "r²SCAN", "program": "dft", "energy_above_hull_meV_per_atom": 7, "magnetic_order": "none"}, "notes_on_the_results": {"notes": ["Another cut of this face gives 1.43 J/m², as the mean of its two sides."]}, "run_times": {"this_property": ["The learned potential PET-OMat, first guess at the structure, which DFT may not use (54 atoms): 13 s on 4 vCPUs (AMD EPYC).", "The learned potential PET-OMat, screening and relaxations of candidate slabs, 6 runs: from 8 s (at most 112 atoms) to 6.7 min (at most 200 atoms, 9 faces) on 16 vCPUs, summing to 14 min.", "r²SCAN relaxation in a fixed cell, 2 runs (54 atoms, 56 k-points, cell with vacuum): 30 s (5 steps) and 36 s (6 steps) on one H100 GPU.", "r²SCAN relaxation in a fixed cell, 4 runs (162 atoms, 8 k-points, cell with vacuum): from 35 min to 75 min (both of those: 6 steps) on 16 vCPUs, summing to 4.0 h.", "r²SCAN single point, 4 runs (54 atoms): from 3.3 min (132 k-points, cell with vacuum) to 8.6 min (360 k-points) on 16 vCPUs, summing to 23 min.", "r²SCAN single point (54 atoms, 132 k-points, cell with vacuum): 15 s on one H100 GPU.", "r²SCAN single point, 4 runs (162 atoms, 24 k-points, cell with vacuum): 12 to 14 min each on 32 vCPUs, summing to 53 min.", "Together these used 102 vCPU-hours and 81 s of an H100.", "These runs were for 6 cuts of its faces together."]}}